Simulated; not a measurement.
{"formula": "KLiZn2Cl6", "space_group": "C2/c", "property": "orbital make-up of the electronic states", "method": {"name": "r²SCAN+rVV10, with Löwdin's projections of the states", "program": "our DFT code", "known_error": "In our tests on 61 crystals, our DFT code and VASP agreed within 0.05 eV on a centre and 1 point on a share nine times in ten, but another choice of orbitals often changes a share by 10 to 60% of itself, and typically moves a centre by 0.1 eV, or by 0.3 for an early metal's d and 0.7 for a metal's p."}, "notes": ["Our DFT code projects the states on free atoms' orbitals, made orthogonal by Löwdin's method, and our own script averages over energy, so counts and shares are approximate.", "A shell's centre is the mean energy of the middle 80% of its filled states, over all its element's atoms, and its marks are the means around their 10% and 90% points. Its count includes its share of the bonds, so a formally empty shell has one too.", "In our tests against measurement (in arXiv:1505.05245 and arXiv:2007.11150), r²SCAN put the d states of Zn and Cd 1.6 to 3.2 eV too high.", "Energies are from the valence-band top, and states are counted down to −17 eV. A shell may have gaps between its marks, so its centre is a mean and needn't be a level. Weight in a distant band can pull a mark far out, and the centre too.", "The shares of the highest filled and the lowest empty state are means over any states that are degenerate with them. Those within 0.3 eV can differ, since a flatter band nearby can outweigh that state.", "The remaining notes are on the crystal's structure and ground state.", "The gap of a halide in r²SCAN+rVV10 is typically 25 to 35% too narrow, by our tests."], "caution": "Some of these results are doubtful; see the notes after them.", "structure": {"cell": {"a": 13.153, "b": 11.701, "c": 7.25, "beta": 112.19}, "sites": [["K", "4e", 0, 0.1555, 0.25], ["Li", "4e", 0, 0.8099, 0.25], ["Zn", "8f", 0.1947, 0.4311, 0.1926], ["Cl", "8f", 0.1287, 0.2659, 0.0386], ["Cl", "8f", 0.1209, 0.0611, 0.6697], ["Cl", "8f", 0.1341, 0.4262, 0.4582]], "relaxed_in": "r²SCAN+rVV10", "starting_structure": "a calculated one from the Alexandria database"}, "values": {"filled_shells": {"K 3p": {"electrons_per_atom": 6.0, "centre_eV": -10.98, "lower_mark_eV": -11.1, "upper_mark_eV": -10.9}, "Zn 3d": {"electrons_per_atom": 10.0, "centre_eV": -4.91, "lower_mark_eV": -5.2, "upper_mark_eV": -3.6}, "Cl 3p": {"electrons_per_atom": 5.7, "centre_eV": -1.34, "lower_mark_eV": -3.6, "upper_mark_eV": -0.4}}, "shares_within_0.3_eV_of_the_valence_band_top_percent": {"Cl 3p": 95, "Zn 3d": 3, "the rest": 1}, "shares_within_0.3_eV_of_the_conduction_band_bottom_percent": {"Cl 3p": 13, "the rest": 87}, "shares_of_the_highest_filled_state_percent": {"Cl 3p": 96, "Zn 3d": 3, "the rest": 1}, "shares_of_the_lowest_empty_state_percent": {"Cl 3p": 10, "the rest": 90}}, "ground_state": {"method": "r²SCAN+rVV10", "program": "our DFT code", "energy_above_hull_meV_per_atom": 45, "magnetic_order": "none"}, "notes_on_the_results": {"notes": ["The highest energy at which K 3p holds most of the states is −10.93 eV, and the next band begins 5.65 eV above that.", "The rest of the states lies in shells that aren't named, such as most elements' outer s, or in no orbital, as between the atoms. At the conduction-band bottom it is so large that the named shells are a poor description. Most metals' empty p shells aren't projected on, so their neighbours' counts and shares take in part of that weight.", "The remaining notes are on the crystal's structure and ground state.", "The crystal's relaxation moved far from the starting structure."]}, "run_times": {"this_property": ["Our DFT code, r²SCAN+rVV10 single point with density of states (20 atoms, 36 k-points, 441-point k-mesh for the density of states): 35 s on 16 vCPUs (AMD EPYC)."]}}